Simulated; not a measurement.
{"series": "Ions by the loss of H from RuH₄₋ₙClₙ, in the gas", "what_changes": "the number of H ligands that Cl replaces, n", "about": "These values are gathered from the members' own records, and the series may have further members that aren't given here. A pair of members is compared in the methods that have both. The methods disagree on it if two put it in opposite orders, each by more than any stated margin, and it's otherwise too close to tell if one is within that margin. Signs are counted likewise. A percentage is null where the mean size is within the margin. Agreement between methods doesn't show that they're right.", "quantities": [{"quantity": "the threshold at 0 K of dissociative attachment, with the electron on what is lost, in eV", "methods_and_checks": ["A threshold is the least energy that an electron has to bring for the parts at rest, with no barrier or resonance calculated, and a negative one means that the step gives out energy. Single points in PySCF, in a triple-zeta basis with diffuse functions (quadruple zeta for CCSD(T)), on ωB97X-D3(BJ) structures, with a shared spin–orbit shift and, unless the value is vertical, zero-point energy. A member may never have been made. Each ion has the lowest form that any start reached. Other isomers weren't searched for, and may lie lower. Thresholds of attachment aren't checked against measurements."], "members": [{"member": "e⁻ + RuH4 → RuH3 + H⁻", "ωB97M-V": 2.09, "PBE0-D3(BJ)": 2.2, "r²SCAN-D4": 2.2, "B2GP-PLYP-D3(BJ)": 2.43, "CCSD(T)": 2.26}, {"member": "e⁻ + RuH2Cl2 → RuHCl2 + H⁻", "ωB97M-V": 1.61, "PBE0-D3(BJ)": 1.76, "r²SCAN-D4": 1.86, "B2GP-PLYP-D3(BJ)": 1.92, "CCSD(T)": 1.73}, {"member": "e⁻ + RuHCl3 → RuCl3 + H⁻", "note": "The methods disagree on the spin of RuHCl3: the triplet is lower in PBE0-D3(BJ) and r²SCAN-D4, by up to 0.04 eV. The relaxed RuHCl3 is taken as the singlet in every method.", "ωB97M-V": 1.57, "PBE0-D3(BJ)": 1.63, "r²SCAN-D4": 1.63, "B2GP-PLYP-D3(BJ)": 1.91, "CCSD(T)": 1.66}], "agreement": {"margin": 0.05, "all methods": {"on_each_member's_sign": {"agree": 3, "disagree": 0}, "on_each_pair's_order": {"agree": 2, "disagree": 0, "too_close_to_tell": 1}}, "PBE0-D3(BJ) against ωB97M-V": {"on_each_member's_sign": {"agree": 3, "disagree": 0}, "on_each_pair's_order": {"agree": 2, "disagree": 0, "too_close_to_tell": 1}, "mean_difference": 0.107, "mean_absolute_difference_as_percent_of_the_mean_size": 6.1, "mean_absolute_difference_in_changes_between_members_as_percent_of_their_mean_size": 17.3}, "r²SCAN-D4 against ωB97M-V": {"on_each_member's_sign": {"agree": 3, "disagree": 0}, "on_each_pair's_order": {"agree": 2, "disagree": 0, "too_close_to_tell": 1}, "mean_difference": 0.14, "mean_absolute_difference_as_percent_of_the_mean_size": 8.0, "mean_absolute_difference_in_changes_between_members_as_percent_of_their_mean_size": 36.5}, "B2GP-PLYP-D3(BJ) against ωB97M-V": {"on_each_member's_sign": {"agree": 3, "disagree": 0}, "on_each_pair's_order": {"agree": 2, "disagree": 0, "too_close_to_tell": 1}, "mean_difference": 0.33, "mean_absolute_difference_as_percent_of_the_mean_size": 18.8, "mean_absolute_difference_in_changes_between_members_as_percent_of_their_mean_size": 5.8}, "CCSD(T) against ωB97M-V": {"on_each_member's_sign": {"agree": 3, "disagree": 0}, "on_each_pair's_order": {"agree": 2, "disagree": 0, "too_close_to_tell": 1}, "mean_difference": 0.127, "mean_absolute_difference_as_percent_of_the_mean_size": 7.2, "mean_absolute_difference_in_changes_between_members_as_percent_of_their_mean_size": 15.4}}}, {"quantity": "the threshold at 0 K of dissociative ionisation, in eV", "methods_and_checks": ["A threshold is the least energy that an electron has to bring for the parts at rest, with no barrier or resonance calculated, and a negative one means that the step gives out energy. Single points in PySCF, in a triple-zeta basis with diffuse functions (quadruple zeta for CCSD(T)), on ωB97X-D3(BJ) structures, with a shared spin–orbit shift and, unless the value is vertical, zero-point energy. A member may never have been made. Each ion has the lowest form that any start reached. Other isomers weren't searched for, and may lie lower. The check that follows covers only the members that are marked as within it. On 16 measured thresholds of dissociative ionisation (of halomethanes, three hydrides and three carbonyls), ωB97M-V is off by a mean of 0.25 eV (2.1%), which passes the limit of 3% that was set beforehand, as do its trends."], "members": [{"member": "e⁻ + RuH4 → RuH3⁺ (rearranged) + H + 2 e⁻", "note": "RuH3⁺ has 1 new H–H contact at a bonding distance (0.88 Å). So this value isn't comparable with an intact ion's.", "ωB97M-V": 10.52, "PBE0-D3(BJ)": 10.52, "r²SCAN-D4": 10.86, "B2GP-PLYP-D3(BJ)": 10.67, "CCSD(T)": 10.78}, {"member": "e⁻ + RuH2Cl2 → RuHCl2⁺ + H + 2 e⁻", "ωB97M-V": 12.14, "PBE0-D3(BJ)": 11.99, "r²SCAN-D4": 11.99, "B2GP-PLYP-D3(BJ)": 11.97, "CCSD(T)": 12.17}, {"member": "e⁻ + RuHCl3 → RuCl3⁺ + H + 2 e⁻", "note": "The methods disagree on the spin of RuHCl3: the triplet is lower in PBE0-D3(BJ) and r²SCAN-D4, by up to 0.04 eV. The relaxed RuHCl3 is taken as the singlet in every method.", "ωB97M-V": 12.03, "PBE0-D3(BJ)": 11.7, "r²SCAN-D4": 11.56, "B2GP-PLYP-D3(BJ)": 11.71, "CCSD(T)": 11.9}], "agreement": {"margin": 0.05, "all methods": {"on_each_member's_sign": {"agree": 3, "disagree": 0}, "on_each_pair's_order": {"agree": 3, "disagree": 0}}, "PBE0-D3(BJ) against ωB97M-V": {"on_each_member's_sign": {"agree": 3, "disagree": 0}, "on_each_pair's_order": {"agree": 3, "disagree": 0}, "mean_difference": -0.16, "mean_absolute_difference_as_percent_of_the_mean_size": 1.4, "mean_absolute_difference_in_changes_between_members_as_percent_of_their_mean_size": 20.4}, "r²SCAN-D4 against ωB97M-V": {"on_each_member's_sign": {"agree": 3, "disagree": 0}, "on_each_pair's_order": {"agree": 3, "disagree": 0}, "mean_difference": -0.0933, "mean_absolute_difference_as_percent_of_the_mean_size": 2.8, "mean_absolute_difference_in_changes_between_members_as_percent_of_their_mean_size": 50.0}, "B2GP-PLYP-D3(BJ) against ωB97M-V": {"on_each_member's_sign": {"agree": 3, "disagree": 0}, "on_each_pair's_order": {"agree": 3, "disagree": 0}, "mean_difference": -0.113, "mean_absolute_difference_as_percent_of_the_mean_size": 1.8, "mean_absolute_difference_in_changes_between_members_as_percent_of_their_mean_size": 29.0}, "CCSD(T) against ωB97M-V": {"on_each_member's_sign": {"agree": 3, "disagree": 0}, "on_each_pair's_order": {"agree": 3, "disagree": 0}, "mean_difference": 0.0533, "mean_absolute_difference_as_percent_of_the_mean_size": 1.2, "mean_absolute_difference_in_changes_between_members_as_percent_of_their_mean_size": 24.1}}}, {"quantity": "the threshold at 0 K of dissociative attachment, with the electron on what remains, in eV", "methods_and_checks": ["A threshold is the least energy that an electron has to bring for the parts at rest, with no barrier or resonance calculated, and a negative one means that the step gives out energy. Single points in PySCF, in a triple-zeta basis with diffuse functions (quadruple zeta for CCSD(T)), on ωB97X-D3(BJ) structures, with a shared spin–orbit shift and, unless the value is vertical, zero-point energy. A member may never have been made. Each ion has the lowest form that any start reached. Other isomers weren't searched for, and may lie lower. Thresholds of attachment aren't checked against measurements."], "members": [{"member": "e⁻ + RuH4 → RuH3⁻ + H", "note": "The triplet of RuH3⁻ lies too close to its singlet to be sure of its spin.", "ωB97M-V": 1.82, "PBE0-D3(BJ)": 1.85, "r²SCAN-D4": 1.88, "B2GP-PLYP-D3(BJ)": 1.94, "CCSD(T)": 1.89}, {"member": "e⁻ + RuH2Cl2 → RuHCl2⁻ + H", "ωB97M-V": -0.33, "PBE0-D3(BJ)": -0.08, "r²SCAN-D4": 0.21, "B2GP-PLYP-D3(BJ)": -0.1, "CCSD(T)": -0.08}, {"member": "e⁻ + RuHCl3 → RuCl3⁻ + H", "note": "The methods disagree on the spin of RuHCl3: the triplet is lower in PBE0-D3(BJ) and r²SCAN-D4, by up to 0.04 eV. The relaxed RuHCl3 is taken as the singlet in every method. CCSD(T) is unsure, since its triples move it by 0.63 eV for this value.", "ωB97M-V": -1.54, "PBE0-D3(BJ)": -1.37, "r²SCAN-D4": -1.07, "B2GP-PLYP-D3(BJ)": -1.24, "CCSD(T)": -1.44}], "agreement": {"margin": 0.05, "all methods": {"on_each_member's_sign": {"agree": 2, "disagree": 1}, "on_each_pair's_order": {"agree": 3, "disagree": 0}}, "PBE0-D3(BJ) against ωB97M-V": {"on_each_member's_sign": {"agree": 3, "disagree": 0}, "on_each_pair's_order": {"agree": 3, "disagree": 0}, "mean_difference": 0.15, "mean_absolute_difference_as_percent_of_the_mean_size": 12.2, "mean_absolute_difference_in_changes_between_members_as_percent_of_their_mean_size": 6.5}, "r²SCAN-D4 against ωB97M-V": {"on_each_member's_sign": {"agree": 2, "disagree": 1}, "on_each_pair's_order": {"agree": 3, "disagree": 0}, "mean_difference": 0.357, "mean_absolute_difference_as_percent_of_the_mean_size": 29.0, "mean_absolute_difference_in_changes_between_members_as_percent_of_their_mean_size": 14.3}, "B2GP-PLYP-D3(BJ) against ωB97M-V": {"on_each_member's_sign": {"agree": 3, "disagree": 0}, "on_each_pair's_order": {"agree": 3, "disagree": 0}, "mean_difference": 0.217, "mean_absolute_difference_as_percent_of_the_mean_size": 17.6, "mean_absolute_difference_in_changes_between_members_as_percent_of_their_mean_size": 5.4}, "CCSD(T) against ωB97M-V": {"on_each_member's_sign": {"agree": 3, "disagree": 0}, "on_each_pair's_order": {"agree": 3, "disagree": 0}, "mean_difference": 0.14, "mean_absolute_difference_as_percent_of_the_mean_size": 11.4, "mean_absolute_difference_in_changes_between_members_as_percent_of_their_mean_size": 5.4}}}]}